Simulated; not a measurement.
{"series": "A film of wurtzite Al₀.₆₇Sc₀.₃₃N (0001), 8 cation planes thick, at the polar bulk's lattice, between two like electrodes, with 2/3 N added for each outermost cation at the top face", "what_changes": "both electrodes", "about": "These values are gathered from the members' own records, and the series may have further members that aren't given here. A pair of members is compared in the methods that have both. The methods disagree on it if two put it in opposite orders, each by more than any stated margin, and it's otherwise too close to tell if one is within that margin. Signs are counted likewise. A percentage is null where the mean size is within the margin. Agreement between methods doesn't show that they're right.", "quantities": [{"quantity": "the electron barrier at the top electrode, with the polarisation pointing towards it, with HSE06's band edges, in eV", "methods_and_checks": ["Each is a shorted, periodic stack at 0 K, relaxed in r²SCAN+rVV10 in VASP from one domain, with interfaces that the learned potential PET-MAD proposed. The other methods are single points on that structure. The electrodes are strained onto the film, by amounts and in cells that can differ between members. An alloy is one ordered arrangement. A stack with an electrode of pure Fe, Co or Ni has collinear spin, and any other has no spin, even if it's magnetic. A barrier is the distance from the Fermi level to the film's band edge, extrapolated to its outermost cations along the straight line of the electrostatic potential at its middle's atoms, whose slope is the field. In a polar (001) fluorite that line is fitted with a tail from each face, which falls to 31% a plane, so its field is the one that the middle would have without the faces' distortions. The values with HSE06's edges are r²SCAN+rVV10's, moved by HSE06's shift of the edge in the film's bulk, so for one bulk their changes are r²SCAN+rVV10's own. These ideal interfaces miss our marks against measured ones, which are rough, oxidised and full of defects. Our 52 barriers with HSE06's edges are a mean of 0.6 eV (28%) off, counting three that we couldn't calculate as wholly wrong, and their changes between electrodes 0.47 eV (94%), with 71% of signs right. In GaN the Fermi level always came out too near the valence band, by up to 1.2 eV. In our own tests, HSE06 in the whole stack differed from its edges alone by a mean of 0.15 eV, and by up to 0.7 (25%). An electrode twice as thick moved two stacks' barriers by up to 0.07 eV (3%), and Quantum ESPRESSO matched VASP's PBEsol barriers to a mean of 0.01 eV (under 1%). Faces of nearly the same energy can have very different barriers, and the search can miss a lower one. Between HfO₂, Hf₀.₅Zr₀.₅O₂ and ZrO₂ on one electrode, beyond the usual shift between those films, 30% of the barriers differed by over 0.25 eV (14% of their mean), and the worst by 2.5 eV, which can reverse the change on switching. So such a difference may come from the face that was found, and not from the film or electrode."], "members": [{"member": "Al(111)", "note": "Its cell has 28 Å², with an electrode strained by up to 1%. It has doubts on a distorted electrode.", "HSE06's edges on r²SCAN+rVV10's line-up": 1.32}, {"member": "Mo(110)", "note": "Its cell has 83 Å², with an electrode strained by up to 4%. It has doubts on a distorted electrode.", "HSE06's edges on r²SCAN+rVV10's line-up": 1.98}, {"member": "Pt(111)", "note": "Its cell has 28 Å², with an electrode strained by up to 2%. It has doubts on a distorted electrode.", "HSE06's edges on r²SCAN+rVV10's line-up": 2.56}, {"member": "Ru(0001)", "note": "Its cell has 83 Å², with an electrode strained by up to 1%.", "HSE06's edges on r²SCAN+rVV10's line-up": 2.44}, {"member": "Ti-ended TiN(111)", "note": "Its cell has 28 Å², with an electrode strained by up to 6%. It has doubts on a distorted electrode.", "HSE06's edges on r²SCAN+rVV10's line-up": 2.1}, {"member": "W(110)", "note": "Its cell has 83 Å², with an electrode strained by up to 5%. It has doubts on a distorted electrode.", "HSE06's edges on r²SCAN+rVV10's line-up": 2.36}]}, {"quantity": "the electron barrier at the top electrode, with the polarisation pointing towards it, in eV", "methods_and_checks": ["Each is a shorted, periodic stack at 0 K, relaxed in r²SCAN+rVV10 in VASP from one domain, with interfaces that the learned potential PET-MAD proposed. The other methods are single points on that structure. The electrodes are strained onto the film, by amounts and in cells that can differ between members. An alloy is one ordered arrangement. A stack with an electrode of pure Fe, Co or Ni has collinear spin, and any other has no spin, even if it's magnetic. A barrier is the distance from the Fermi level to the film's band edge, extrapolated to its outermost cations along the straight line of the electrostatic potential at its middle's atoms, whose slope is the field. In a polar (001) fluorite that line is fitted with a tail from each face, which falls to 31% a plane, so its field is the one that the middle would have without the faces' distortions. These ideal interfaces miss our marks against measured ones, which are rough, oxidised and full of defects. Our 52 barriers with HSE06's edges are a mean of 0.6 eV (28%) off, counting three that we couldn't calculate as wholly wrong, and their changes between electrodes 0.47 eV (94%), with 71% of signs right. In GaN the Fermi level always came out too near the valence band, by up to 1.2 eV. In our own tests, HSE06 in the whole stack differed from its edges alone by a mean of 0.15 eV, and by up to 0.7 (25%). An electrode twice as thick moved two stacks' barriers by up to 0.07 eV (3%), and Quantum ESPRESSO matched VASP's PBEsol barriers to a mean of 0.01 eV (under 1%). Faces of nearly the same energy can have very different barriers, and the search can miss a lower one. Between HfO₂, Hf₀.₅Zr₀.₅O₂ and ZrO₂ on one electrode, beyond the usual shift between those films, 30% of the barriers differed by over 0.25 eV (14% of their mean), and the worst by 2.5 eV, which can reverse the change on switching. So such a difference may come from the face that was found, and not from the film or electrode."], "members": [{"member": "Al(111)", "note": "Its cell has 28 Å², with an electrode strained by up to 1%. It has doubts on a distorted electrode.", "r²SCAN+rVV10": 0.98, "PBEsol": 0.72, "LDA": 0.66, "RPBE": 0.85, "TASK": 1.3}, {"member": "Mo(110)", "note": "Its cell has 83 Å², with an electrode strained by up to 4%. It has doubts on a distorted electrode.", "r²SCAN+rVV10": 1.64, "PBEsol": 1.36, "LDA": 1.31, "RPBE": 1.46, "TASK": 2.02}, {"member": "Pt(111)", "note": "Its cell has 28 Å², with an electrode strained by up to 2%. It has doubts on a distorted electrode.", "r²SCAN+rVV10": 2.22, "PBEsol": 1.87, "LDA": 1.83, "RPBE": 1.97, "TASK": 2.72}, {"member": "Ru(0001)", "note": "Its cell has 83 Å², with an electrode strained by up to 1%.", "r²SCAN+rVV10": 2.1, "PBEsol": 1.79, "LDA": 1.74, "RPBE": 1.89, "TASK": 2.55}, {"member": "Ti-ended TiN(111)", "note": "Its cell has 28 Å², with an electrode strained by up to 6%. It has doubts on a distorted electrode.", "r²SCAN+rVV10": 1.76, "PBEsol": 1.47, "LDA": 1.42, "RPBE": 1.57, "TASK": 2.14}, {"member": "W(110)", "note": "Its cell has 83 Å², with an electrode strained by up to 5%. It has doubts on a distorted electrode.", "r²SCAN+rVV10": 2.03, "PBEsol": 1.71, "LDA": 1.65, "RPBE": 1.81, "TASK": 2.45}], "agreement": {"margin": 0.05, "all methods": {"on_each_member's_sign": {"agree": 6, "disagree": 0}, "on_each_pair's_order": {"agree": 15, "disagree": 0}}, "PBEsol against r²SCAN+rVV10": {"on_each_member's_sign": {"agree": 6, "disagree": 0}, "on_each_pair's_order": {"agree": 15, "disagree": 0}, "mean_difference": -0.302, "mean_absolute_difference_as_percent_of_the_mean_size": 16.9, "mean_absolute_difference_in_changes_between_members_as_percent_of_their_mean_size": 7.5}, "LDA against r²SCAN+rVV10": {"on_each_member's_sign": {"agree": 6, "disagree": 0}, "on_each_pair's_order": {"agree": 15, "disagree": 0}, "mean_difference": -0.353, "mean_absolute_difference_as_percent_of_the_mean_size": 19.8, "mean_absolute_difference_in_changes_between_members_as_percent_of_their_mean_size": 6.6}, "RPBE against r²SCAN+rVV10": {"on_each_member's_sign": {"agree": 6, "disagree": 0}, "on_each_pair's_order": {"agree": 15, "disagree": 0}, "mean_difference": -0.197, "mean_absolute_difference_as_percent_of_the_mean_size": 11.0, "mean_absolute_difference_in_changes_between_members_as_percent_of_their_mean_size": 9.4}, "TASK against r²SCAN+rVV10": {"on_each_member's_sign": {"agree": 6, "disagree": 0}, "on_each_pair's_order": {"agree": 15, "disagree": 0}, "mean_difference": 0.408, "mean_absolute_difference_as_percent_of_the_mean_size": 22.8, "mean_absolute_difference_in_changes_between_members_as_percent_of_their_mean_size": 14.6}}}, {"quantity": "the electron barrier at the top electrode, with the polarisation pointing away from it, with HSE06's band edges, in eV", "methods_and_checks": ["Each is a shorted, periodic stack at 0 K, relaxed in r²SCAN+rVV10 in VASP from one domain, with interfaces that the learned potential PET-MAD proposed. The other methods are single points on that structure. The electrodes are strained onto the film, by amounts and in cells that can differ between members. An alloy is one ordered arrangement. A stack with an electrode of pure Fe, Co or Ni has collinear spin, and any other has no spin, even if it's magnetic. A barrier is the distance from the Fermi level to the film's band edge, extrapolated to its outermost cations along the straight line of the electrostatic potential at its middle's atoms, whose slope is the field. In a polar (001) fluorite that line is fitted with a tail from each face, which falls to 31% a plane, so its field is the one that the middle would have without the faces' distortions. The values with HSE06's edges are r²SCAN+rVV10's, moved by HSE06's shift of the edge in the film's bulk, so for one bulk their changes are r²SCAN+rVV10's own. These ideal interfaces miss our marks against measured ones, which are rough, oxidised and full of defects. Our 52 barriers with HSE06's edges are a mean of 0.6 eV (28%) off, counting three that we couldn't calculate as wholly wrong, and their changes between electrodes 0.47 eV (94%), with 71% of signs right. In GaN the Fermi level always came out too near the valence band, by up to 1.2 eV. In our own tests, HSE06 in the whole stack differed from its edges alone by a mean of 0.15 eV, and by up to 0.7 (25%). An electrode twice as thick moved two stacks' barriers by up to 0.07 eV (3%), and Quantum ESPRESSO matched VASP's PBEsol barriers to a mean of 0.01 eV (under 1%). Faces of nearly the same energy can have very different barriers, and the search can miss a lower one. Between HfO₂, Hf₀.₅Zr₀.₅O₂ and ZrO₂ on one electrode, beyond the usual shift between those films, 30% of the barriers differed by over 0.25 eV (14% of their mean), and the worst by 2.5 eV, which can reverse the change on switching. So such a difference may come from the face that was found, and not from the film or electrode."], "members": [{"member": "Al(111)", "note": "Its cell has 28 Å², with an electrode strained by up to 1%. It has doubts on a distorted electrode.", "HSE06's edges on r²SCAN+rVV10's line-up": 1.3}, {"member": "Mo(110)", "note": "Its cell has 83 Å², with an electrode strained by up to 4%. It has doubts on a distorted electrode.", "HSE06's edges on r²SCAN+rVV10's line-up": 2.12}, {"member": "Pt(111)", "note": "Its cell has 28 Å², with an electrode strained by up to 2%. It has doubts on a distorted electrode.", "HSE06's edges on r²SCAN+rVV10's line-up": 2.67}, {"member": "Ru(0001)", "note": "Its cell has 83 Å², with an electrode strained by up to 1%.", "HSE06's edges on r²SCAN+rVV10's line-up": 2.76}, {"member": "Ti-ended TiN(111)", "note": "Its cell has 28 Å², with an electrode strained by up to 6%. It has doubts on a distorted electrode.", "HSE06's edges on r²SCAN+rVV10's line-up": 2.2}, {"member": "W(110)", "note": "Its cell has 83 Å², with an electrode strained by up to 5%. It has doubts on a distorted electrode.", "HSE06's edges on r²SCAN+rVV10's line-up": 2.24}]}, {"quantity": "the electron barrier at the top electrode, with the polarisation pointing away from it, in eV", "methods_and_checks": ["Each is a shorted, periodic stack at 0 K, relaxed in r²SCAN+rVV10 in VASP from one domain, with interfaces that the learned potential PET-MAD proposed. The other methods are single points on that structure. The electrodes are strained onto the film, by amounts and in cells that can differ between members. An alloy is one ordered arrangement. A stack with an electrode of pure Fe, Co or Ni has collinear spin, and any other has no spin, even if it's magnetic. A barrier is the distance from the Fermi level to the film's band edge, extrapolated to its outermost cations along the straight line of the electrostatic potential at its middle's atoms, whose slope is the field. In a polar (001) fluorite that line is fitted with a tail from each face, which falls to 31% a plane, so its field is the one that the middle would have without the faces' distortions. These ideal interfaces miss our marks against measured ones, which are rough, oxidised and full of defects. Our 52 barriers with HSE06's edges are a mean of 0.6 eV (28%) off, counting three that we couldn't calculate as wholly wrong, and their changes between electrodes 0.47 eV (94%), with 71% of signs right. In GaN the Fermi level always came out too near the valence band, by up to 1.2 eV. In our own tests, HSE06 in the whole stack differed from its edges alone by a mean of 0.15 eV, and by up to 0.7 (25%). An electrode twice as thick moved two stacks' barriers by up to 0.07 eV (3%), and Quantum ESPRESSO matched VASP's PBEsol barriers to a mean of 0.01 eV (under 1%). Faces of nearly the same energy can have very different barriers, and the search can miss a lower one. Between HfO₂, Hf₀.₅Zr₀.₅O₂ and ZrO₂ on one electrode, beyond the usual shift between those films, 30% of the barriers differed by over 0.25 eV (14% of their mean), and the worst by 2.5 eV, which can reverse the change on switching. So such a difference may come from the face that was found, and not from the film or electrode."], "members": [{"member": "Al(111)", "note": "Its cell has 28 Å², with an electrode strained by up to 1%. It has doubts on a distorted electrode.", "r²SCAN+rVV10": 0.97, "PBEsol": 0.72, "LDA": 0.65, "RPBE": 0.85, "TASK": 1.32}, {"member": "Mo(110)", "note": "Its cell has 83 Å², with an electrode strained by up to 4%. It has doubts on a distorted electrode.", "r²SCAN+rVV10": 1.78, "PBEsol": 1.47, "LDA": 1.43, "RPBE": 1.59, "TASK": 2.22}, {"member": "Pt(111)", "note": "Its cell has 28 Å², with an electrode strained by up to 2%. It has doubts on a distorted electrode.", "r²SCAN+rVV10": 2.33, "PBEsol": 1.97, "LDA": 1.94, "RPBE": 2.09, "TASK": 2.84}, {"member": "Ru(0001)", "note": "Its cell has 83 Å², with an electrode strained by up to 1%.", "r²SCAN+rVV10": 2.42, "PBEsol": 2.03, "LDA": 1.99, "RPBE": 2.16, "TASK": 2.94}, {"member": "Ti-ended TiN(111)", "note": "Its cell has 28 Å², with an electrode strained by up to 6%. It has doubts on a distorted electrode.", "r²SCAN+rVV10": 1.86, "PBEsol": 1.62, "LDA": 1.6, "RPBE": 1.71, "TASK": 2.24}, {"member": "W(110)", "note": "Its cell has 83 Å², with an electrode strained by up to 5%. It has doubts on a distorted electrode.", "r²SCAN+rVV10": 1.91, "PBEsol": 1.59, "LDA": 1.55, "RPBE": 1.71, "TASK": 2.37}], "agreement": {"margin": 0.05, "all methods": {"on_each_member's_sign": {"agree": 6, "disagree": 0}, "on_each_pair's_order": {"agree": 12, "disagree": 0, "too_close_to_tell": 3}}, "PBEsol against r²SCAN+rVV10": {"on_each_member's_sign": {"agree": 6, "disagree": 0}, "on_each_pair's_order": {"agree": 14, "disagree": 0}, "mean_difference": -0.312, "mean_absolute_difference_as_percent_of_the_mean_size": 16.6, "mean_absolute_difference_in_changes_between_members_as_percent_of_their_mean_size": 12.2}, "LDA against r²SCAN+rVV10": {"on_each_member's_sign": {"agree": 6, "disagree": 0}, "on_each_pair's_order": {"agree": 13, "disagree": 0, "too_close_to_tell": 2}, "mean_difference": -0.352, "mean_absolute_difference_as_percent_of_the_mean_size": 18.7, "mean_absolute_difference_in_changes_between_members_as_percent_of_their_mean_size": 12.0}, "RPBE against r²SCAN+rVV10": {"on_each_member's_sign": {"agree": 6, "disagree": 0}, "on_each_pair's_order": {"agree": 14, "disagree": 0}, "mean_difference": -0.193, "mean_absolute_difference_as_percent_of_the_mean_size": 10.3, "mean_absolute_difference_in_changes_between_members_as_percent_of_their_mean_size": 10.9}, "TASK against r²SCAN+rVV10": {"on_each_member's_sign": {"agree": 6, "disagree": 0}, "on_each_pair's_order": {"agree": 13, "disagree": 0, "too_close_to_tell": 2}, "mean_difference": 0.443, "mean_absolute_difference_as_percent_of_the_mean_size": 23.6, "mean_absolute_difference_in_changes_between_members_as_percent_of_their_mean_size": 14.1}}}, {"quantity": "the upward polarisation in the film's middle, as a share of the bulk's at the same strain, after relaxing from the upward state", "methods_and_checks": ["Each is a shorted, periodic stack at 0 K, relaxed in r²SCAN+rVV10 in VASP from one domain, with interfaces that the learned potential PET-MAD proposed. The other methods are single points on that structure. The electrodes are strained onto the film, by amounts and in cells that can differ between members. An alloy is one ordered arrangement. A stack with an electrode of pure Fe, Co or Ni has collinear spin, and any other has no spin, even if it's magnetic. The barriers' changes on switching also miss our mark. Eight are a mean of 0.7 eV (130%) from measured ones, which is worse than guessing no change. SrRuO₃'s screening length on BaTiO₃ is 2.1 and 3.4 times two measured ones. An electrode twice as thick moved two stacks' changes by 0.05 eV (14 and 10%). Faces of nearly the same energy can have very different barriers, and the search can miss a lower one. Between HfO₂, Hf₀.₅Zr₀.₅O₂ and ZrO₂ on one electrode, beyond the usual shift between those films, 30% of the barriers differed by over 0.25 eV (14% of their mean), and the worst by 2.5 eV, which can reverse the change on switching. So such a difference may come from the face that was found, and not from the film or electrode."], "members": [{"member": "Al(111)", "note": "Its cell has 28 Å², with an electrode strained by up to 1%. It has doubts on a distorted electrode.", "r²SCAN+rVV10": 1.01}, {"member": "Mo(110)", "note": "Its cell has 83 Å², with an electrode strained by up to 4%. It has doubts on a distorted electrode.", "r²SCAN+rVV10": 1.03}, {"member": "Pt(111)", "note": "Its cell has 28 Å², with an electrode strained by up to 2%. It has doubts on a distorted electrode.", "r²SCAN+rVV10": 1.01}, {"member": "Ru(0001)", "note": "Its cell has 83 Å², with an electrode strained by up to 1%.", "r²SCAN+rVV10": 1.03}, {"member": "Ti-ended TiN(111)", "note": "Its cell has 28 Å², with an electrode strained by up to 6%. It has doubts on a distorted electrode.", "r²SCAN+rVV10": 1.05}, {"member": "W(110)", "note": "Its cell has 83 Å², with an electrode strained by up to 5%. It has doubts on a distorted electrode.", "r²SCAN+rVV10": 1.05}]}, {"quantity": "the downward polarisation in the film's middle, as a share of the bulk's at the same strain, after relaxing from the downward state", "methods_and_checks": ["Each is a shorted, periodic stack at 0 K, relaxed in r²SCAN+rVV10 in VASP from one domain, with interfaces that the learned potential PET-MAD proposed. The other methods are single points on that structure. The electrodes are strained onto the film, by amounts and in cells that can differ between members. An alloy is one ordered arrangement. A stack with an electrode of pure Fe, Co or Ni has collinear spin, and any other has no spin, even if it's magnetic. The barriers' changes on switching also miss our mark. Eight are a mean of 0.7 eV (130%) from measured ones, which is worse than guessing no change. SrRuO₃'s screening length on BaTiO₃ is 2.1 and 3.4 times two measured ones. An electrode twice as thick moved two stacks' changes by 0.05 eV (14 and 10%). Faces of nearly the same energy can have very different barriers, and the search can miss a lower one. Between HfO₂, Hf₀.₅Zr₀.₅O₂ and ZrO₂ on one electrode, beyond the usual shift between those films, 30% of the barriers differed by over 0.25 eV (14% of their mean), and the worst by 2.5 eV, which can reverse the change on switching. So such a difference may come from the face that was found, and not from the film or electrode."], "members": [{"member": "Al(111)", "note": "Its cell has 28 Å², with an electrode strained by up to 1%. It has doubts on a distorted electrode."}, {"member": "Mo(110)", "note": "Its cell has 83 Å², with an electrode strained by up to 4%. It has doubts on a distorted electrode.", "r²SCAN+rVV10": 0.98}, {"member": "Pt(111)", "note": "Its cell has 28 Å², with an electrode strained by up to 2%. It has doubts on a distorted electrode.", "r²SCAN+rVV10": 0.99}, {"member": "Ru(0001)", "note": "Its cell has 83 Å², with an electrode strained by up to 1%.", "r²SCAN+rVV10": 0.96}, {"member": "Ti-ended TiN(111)", "note": "Its cell has 28 Å², with an electrode strained by up to 6%. It has doubts on a distorted electrode.", "r²SCAN+rVV10": 1.01}, {"member": "W(110)", "note": "Its cell has 83 Å², with an electrode strained by up to 5%. It has doubts on a distorted electrode.", "r²SCAN+rVV10": 0.98}]}, {"quantity": "the top electrode's electron barrier with the polarisation pointing away from it, less that with it pointing towards it, in eV", "methods_and_checks": ["Each is a shorted, periodic stack at 0 K, relaxed in r²SCAN+rVV10 in VASP from one domain, with interfaces that the learned potential PET-MAD proposed. The other methods are single points on that structure. The electrodes are strained onto the film, by amounts and in cells that can differ between members. An alloy is one ordered arrangement. A stack with an electrode of pure Fe, Co or Ni has collinear spin, and any other has no spin, even if it's magnetic. A barrier is the distance from the Fermi level to the film's band edge, extrapolated to its outermost cations along the straight line of the electrostatic potential at its middle's atoms, whose slope is the field. In a polar (001) fluorite that line is fitted with a tail from each face, which falls to 31% a plane, so its field is the one that the middle would have without the faces' distortions. A cubic electrode on a perovskite starts from one registry in both polarities, and otherwise each polarity has its own lowest interfaces. A change in their bonding can outweigh the imperfect screening, and reverse the sign. The barriers' changes on switching also miss our mark. Eight are a mean of 0.7 eV (130%) from measured ones, which is worse than guessing no change. SrRuO₃'s screening length on BaTiO₃ is 2.1 and 3.4 times two measured ones. An electrode twice as thick moved two stacks' changes by 0.05 eV (14 and 10%). Faces of nearly the same energy can have very different barriers, and the search can miss a lower one. Between HfO₂, Hf₀.₅Zr₀.₅O₂ and ZrO₂ on one electrode, beyond the usual shift between those films, 30% of the barriers differed by over 0.25 eV (14% of their mean), and the worst by 2.5 eV, which can reverse the change on switching. So such a difference may come from the face that was found, and not from the film or electrode."], "members": [{"member": "Al(111)", "note": "Its cell has 28 Å², with an electrode strained by up to 1%. It has doubts on a distorted electrode.", "r²SCAN+rVV10": -0.01, "PBEsol": -0.01, "LDA": -0.01, "RPBE": 0.0, "TASK": 0.03}, {"member": "Mo(110)", "note": "Its cell has 83 Å², with an electrode strained by up to 4%. It has doubts on a distorted electrode.", "r²SCAN+rVV10": 0.14, "RPBE": 0.13, "TASK": 0.21}, {"member": "Pt(111)", "note": "Its cell has 28 Å², with an electrode strained by up to 2%. It has doubts on a distorted electrode."}, {"member": "Ru(0001)", "note": "Its cell has 83 Å², with an electrode strained by up to 1%."}, {"member": "Ti-ended TiN(111)", "note": "Its cell has 28 Å², with an electrode strained by up to 6%. It has doubts on a distorted electrode.", "PBEsol": 0.15, "LDA": 0.18, "RPBE": 0.14}, {"member": "W(110)", "note": "Its cell has 83 Å², with an electrode strained by up to 5%. It has doubts on a distorted electrode."}]}, {"quantity": "the top electrode's effective screening length, in Å", "methods_and_checks": ["Each is a shorted, periodic stack at 0 K, relaxed in r²SCAN+rVV10 in VASP from one domain, with interfaces that the learned potential PET-MAD proposed. The other methods are single points on that structure. The electrodes are strained onto the film, by amounts and in cells that can differ between members. An alloy is one ordered arrangement. A stack with an electrode of pure Fe, Co or Ni has collinear spin, and any other has no spin, even if it's magnetic. A barrier is the distance from the Fermi level to the film's band edge, extrapolated to its outermost cations along the straight line of the electrostatic potential at its middle's atoms, whose slope is the field. In a polar (001) fluorite that line is fitted with a tail from each face, which falls to 31% a plane, so its field is the one that the middle would have without the faces' distortions. The effective screening length is ε₀ times the barrier's change on switching, over the displacement field's. A cubic electrode on a perovskite starts from one registry in both polarities, and otherwise each polarity has its own lowest interfaces. A change in their bonding can outweigh the imperfect screening, and reverse the sign. The barriers' changes on switching also miss our mark. Eight are a mean of 0.7 eV (130%) from measured ones, which is worse than guessing no change. SrRuO₃'s screening length on BaTiO₃ is 2.1 and 3.4 times two measured ones. An electrode twice as thick moved two stacks' changes by 0.05 eV (14 and 10%). Faces of nearly the same energy can have very different barriers, and the search can miss a lower one. Between HfO₂, Hf₀.₅Zr₀.₅O₂ and ZrO₂ on one electrode, beyond the usual shift between those films, 30% of the barriers differed by over 0.25 eV (14% of their mean), and the worst by 2.5 eV, which can reverse the change on switching. So such a difference may come from the face that was found, and not from the film or electrode."], "members": [{"member": "Al(111)", "note": "Its cell has 28 Å², with an electrode strained by up to 1%. It has doubts on a distorted electrode.", "r²SCAN+rVV10": -0.001}, {"member": "Mo(110)", "note": "Its cell has 83 Å², with an electrode strained by up to 4%. It has doubts on a distorted electrode.", "r²SCAN+rVV10": 0.006}, {"member": "Pt(111)", "note": "Its cell has 28 Å², with an electrode strained by up to 2%. It has doubts on a distorted electrode."}, {"member": "Ru(0001)", "note": "Its cell has 83 Å², with an electrode strained by up to 1%."}, {"member": "Ti-ended TiN(111)", "note": "Its cell has 28 Å², with an electrode strained by up to 6%. It has doubts on a distorted electrode."}, {"member": "W(110)", "note": "Its cell has 83 Å², with an electrode strained by up to 5%. It has doubts on a distorted electrode."}]}, {"quantity": "the built-in voltage, as the top's electron barrier less the bottom's at no displacement field, in V", "methods_and_checks": ["Each is a shorted, periodic stack at 0 K, relaxed in r²SCAN+rVV10 in VASP from one domain, with interfaces that the learned potential PET-MAD proposed. The other methods are single points on that structure. The electrodes are strained onto the film, by amounts and in cells that can differ between members. An alloy is one ordered arrangement. A stack with an electrode of pure Fe, Co or Ni has collinear spin, and any other has no spin, even if it's magnetic. A barrier is the distance from the Fermi level to the film's band edge, extrapolated to its outermost cations along the straight line of the electrostatic potential at its middle's atoms, whose slope is the field. In a polar (001) fluorite that line is fitted with a tail from each face, which falls to 31% a plane, so its field is the one that the middle would have without the faces' distortions. The four built-in voltages that we checked against measurements were a mean of 1.3 V (about 190%) off, and two had the wrong sign. Faces of nearly the same energy can have very different barriers, and the search can miss a lower one. Between HfO₂, Hf₀.₅Zr₀.₅O₂ and ZrO₂ on one electrode, beyond the usual shift between those films, 30% of the barriers differed by over 0.25 eV (14% of their mean), and the worst by 2.5 eV, which can reverse the change on switching. So such a difference may come from the face that was found, and not from the film or electrode."], "members": [{"member": "Al(111)", "note": "Its cell has 28 Å², with an electrode strained by up to 1%. It has doubts on a distorted electrode.", "r²SCAN+rVV10": -0.02, "PBEsol": -0.03, "LDA": -0.03, "RPBE": -0.02, "TASK": -0.03}, {"member": "Mo(110)", "note": "Its cell has 83 Å², with an electrode strained by up to 4%. It has doubts on a distorted electrode.", "r²SCAN+rVV10": 0.49, "PBEsol": 0.45, "LDA": 0.45, "RPBE": 0.46, "TASK": 0.55}, {"member": "Pt(111)", "note": "Its cell has 28 Å², with an electrode strained by up to 2%. It has doubts on a distorted electrode."}, {"member": "Ru(0001)", "note": "Its cell has 83 Å², with an electrode strained by up to 1%.", "r²SCAN+rVV10": 0.75, "PBEsol": 0.68, "TASK": 0.82}, {"member": "Ti-ended TiN(111)", "note": "Its cell has 28 Å², with an electrode strained by up to 6%. It has doubts on a distorted electrode."}, {"member": "W(110)", "note": "Its cell has 83 Å², with an electrode strained by up to 5%. It has doubts on a distorted electrode.", "r²SCAN+rVV10": 0.77, "PBEsol": 0.7, "LDA": 0.7, "RPBE": 0.71, "TASK": 0.86}]}, {"quantity": "the energy polarised upwards less downwards, in J/m²", "methods_and_checks": ["Each is a shorted, periodic stack at 0 K, relaxed in r²SCAN+rVV10 in VASP from one domain, with interfaces that the learned potential PET-MAD proposed. The other methods are single points on that structure. The electrodes are strained onto the film, by amounts and in cells that can differ between members. An alloy is one ordered arrangement. A stack with an electrode of pure Fe, Co or Ni has collinear spin, and any other has no spin, even if it's magnetic. These energies have no measured values to be checked against. Faces of nearly the same energy can have very different barriers, and the search can miss a lower one. Between HfO₂, Hf₀.₅Zr₀.₅O₂ and ZrO₂ on one electrode, beyond the usual shift between those films, 30% of the barriers differed by over 0.25 eV (14% of their mean), and the worst by 2.5 eV, which can reverse the change on switching. So such a difference may come from the face that was found, and not from the film or electrode."], "members": [{"member": "Al(111)", "note": "Its cell has 28 Å², with an electrode strained by up to 1%. It has doubts on a distorted electrode.", "r²SCAN+rVV10": -0.13, "PBEsol": -0.16, "LDA": -0.14, "RPBE": -0.03}, {"member": "Mo(110)", "note": "Its cell has 83 Å², with an electrode strained by up to 4%. It has doubts on a distorted electrode.", "r²SCAN+rVV10": -1.53, "PBEsol": -1.37, "LDA": -1.35, "RPBE": -1.43}, {"member": "Pt(111)", "note": "Its cell has 28 Å², with an electrode strained by up to 2%. It has doubts on a distorted electrode.", "r²SCAN+rVV10": -0.72, "PBEsol": -0.64, "LDA": -0.67, "RPBE": -0.45}, {"member": "Ru(0001)", "note": "Its cell has 83 Å², with an electrode strained by up to 1%.", "r²SCAN+rVV10": -2.04, "PBEsol": -1.9, "LDA": -1.9, "RPBE": -1.84}, {"member": "Ti-ended TiN(111)", "note": "Its cell has 28 Å², with an electrode strained by up to 6%. It has doubts on a distorted electrode.", "r²SCAN+rVV10": -1.71, "PBEsol": -1.88, "LDA": -2.24, "RPBE": -0.95}, {"member": "W(110)", "note": "Its cell has 83 Å², with an electrode strained by up to 5%. It has doubts on a distorted electrode.", "r²SCAN+rVV10": -1.6, "PBEsol": -1.65, "LDA": -1.64, "RPBE": -1.44}], "agreement": {"margin": 0.03, "all methods": {"on_each_member's_sign": {"agree": 5, "disagree": 0}, "on_each_pair's_order": {"agree": 11, "disagree": 3}}, "PBEsol against r²SCAN+rVV10": {"on_each_member's_sign": {"agree": 6, "disagree": 0}, "on_each_pair's_order": {"agree": 14, "disagree": 0}, "mean_difference": 0.0217, "mean_absolute_difference_as_percent_of_the_mean_size": 8.2, "mean_absolute_difference_in_changes_between_members_as_percent_of_their_mean_size": 18.5}, "LDA against r²SCAN+rVV10": {"on_each_member's_sign": {"agree": 6, "disagree": 0}, "on_each_pair's_order": {"agree": 14}, "mean_difference": -0.035, "mean_absolute_difference_as_percent_of_the_mean_size": 12.3, "mean_absolute_difference_in_changes_between_members_as_percent_of_their_mean_size": 33.0}, "RPBE against r²SCAN+rVV10": {"on_each_member's_sign": {"agree": 5, "disagree": 0}, "on_each_pair's_order": {"agree": 12, "disagree": 2}, "mean_difference": 0.265, "mean_absolute_difference_as_percent_of_the_mean_size": 20.6, "mean_absolute_difference_in_changes_between_members_as_percent_of_their_mean_size": 30.6}}}, {"quantity": "the energy of the change, with the film polarised upwards, in eV for each atom or OH added, removed or replaced, against the gases' molecules", "methods_and_checks": ["Each is a shorted, periodic stack at 0 K, relaxed in r²SCAN+rVV10 in VASP from one domain, with interfaces that the learned potential PET-MAD proposed. The other methods are single points on that structure. The electrodes are strained onto the film, by amounts and in cells that can differ between members. An alloy is one ordered arrangement. A stack with an electrode of pure Fe, Co or Ni has collinear spin, and any other has no spin, even if it's magnetic. These energies have no measured values to be checked against. Faces of nearly the same energy can have very different barriers, and the search can miss a lower one. Between HfO₂, Hf₀.₅Zr₀.₅O₂ and ZrO₂ on one electrode, beyond the usual shift between those films, 30% of the barriers differed by over 0.25 eV (14% of their mean), and the worst by 2.5 eV, which can reverse the change on switching. So such a difference may come from the face that was found, and not from the film or electrode."], "members": [{"member": "Al(111)", "note": "Its cell has 28 Å², with an electrode strained by up to 1%. It has doubts on a distorted electrode.", "r²SCAN+rVV10": -2.84, "PBEsol": -2.41, "LDA": -2.87, "RPBE": -1.83}, {"member": "Mo(110)", "note": "Its cell has 83 Å², with an electrode strained by up to 4%. It has doubts on a distorted electrode.", "r²SCAN+rVV10": -2.04, "PBEsol": -1.88, "LDA": -2.25, "RPBE": -1.34}, {"member": "Pt(111)", "note": "Its cell has 28 Å², with an electrode strained by up to 2%. It has doubts on a distorted electrode.", "r²SCAN+rVV10": 0.53, "PBEsol": 0.5, "LDA": 0.15, "RPBE": 1.15}, {"member": "Ru(0001)", "note": "Its cell has 83 Å², with an electrode strained by up to 1%.", "r²SCAN+rVV10": -1.18, "PBEsol": -1.14, "LDA": -1.5, "RPBE": -0.54}, {"member": "Ti-ended TiN(111)", "note": "Its cell has 28 Å², with an electrode strained by up to 6%. It has doubts on a distorted electrode.", "r²SCAN+rVV10": -2.84, "PBEsol": -2.52, "LDA": -2.91, "RPBE": -1.98}, {"member": "W(110)", "note": "Its cell has 83 Å², with an electrode strained by up to 5%. It has doubts on a distorted electrode.", "r²SCAN+rVV10": -2.2, "PBEsol": -2.06, "LDA": -2.42, "RPBE": -1.48}], "agreement": {"margin": 0.05, "all methods": {"on_each_member's_sign": {"agree": 6, "disagree": 0}, "on_each_pair's_order": {"agree": 14, "disagree": 0}}, "PBEsol against r²SCAN+rVV10": {"on_each_member's_sign": {"agree": 6, "disagree": 0}, "on_each_pair's_order": {"agree": 14, "disagree": 0}, "mean_difference": 0.177, "mean_absolute_difference_as_percent_of_the_mean_size": 9.6, "mean_absolute_difference_in_changes_between_members_as_percent_of_their_mean_size": 14.4}, "LDA against r²SCAN+rVV10": {"on_each_member's_sign": {"agree": 6, "disagree": 0}, "on_each_pair's_order": {"agree": 14, "disagree": 0}, "mean_difference": -0.205, "mean_absolute_difference_as_percent_of_the_mean_size": 10.6, "mean_absolute_difference_in_changes_between_members_as_percent_of_their_mean_size": 11.4}, "RPBE against r²SCAN+rVV10": {"on_each_member's_sign": {"agree": 6, "disagree": 0}, "on_each_pair's_order": {"agree": 14, "disagree": 0}, "mean_difference": 0.758, "mean_absolute_difference_as_percent_of_the_mean_size": 39.1, "mean_absolute_difference_in_changes_between_members_as_percent_of_their_mean_size": 12.0}}}, {"quantity": "the energy of the change, with the film polarised downwards, in eV for each atom or OH added, removed or replaced, against the gases' molecules", "methods_and_checks": ["Each is a shorted, periodic stack at 0 K, relaxed in r²SCAN+rVV10 in VASP from one domain, with interfaces that the learned potential PET-MAD proposed. The other methods are single points on that structure. The electrodes are strained onto the film, by amounts and in cells that can differ between members. An alloy is one ordered arrangement. A stack with an electrode of pure Fe, Co or Ni has collinear spin, and any other has no spin, even if it's magnetic. These energies have no measured values to be checked against. Faces of nearly the same energy can have very different barriers, and the search can miss a lower one. Between HfO₂, Hf₀.₅Zr₀.₅O₂ and ZrO₂ on one electrode, beyond the usual shift between those films, 30% of the barriers differed by over 0.25 eV (14% of their mean), and the worst by 2.5 eV, which can reverse the change on switching. So such a difference may come from the face that was found, and not from the film or electrode."], "members": [{"member": "Al(111)", "note": "Its cell has 28 Å², with an electrode strained by up to 1%. It has doubts on a distorted electrode.", "r²SCAN+rVV10": -2.73, "PBEsol": -2.27, "LDA": -2.75, "RPBE": -1.8}, {"member": "Mo(110)", "note": "Its cell has 83 Å², with an electrode strained by up to 4%. It has doubts on a distorted electrode.", "r²SCAN+rVV10": -0.72, "PBEsol": -0.7, "LDA": -1.09}, {"member": "Pt(111)", "note": "Its cell has 28 Å², with an electrode strained by up to 2%. It has doubts on a distorted electrode.", "r²SCAN+rVV10": 1.16, "PBEsol": 1.05, "LDA": 0.73, "RPBE": 1.55}, {"member": "Ru(0001)", "note": "Its cell has 83 Å², with an electrode strained by up to 1%.", "r²SCAN+rVV10": 0.57, "PBEsol": 0.5, "LDA": 0.14, "RPBE": 1.05}, {"member": "Ti-ended TiN(111)", "note": "Its cell has 28 Å², with an electrode strained by up to 6%. It has doubts on a distorted electrode.", "r²SCAN+rVV10": -1.37, "PBEsol": -0.9, "LDA": -0.98, "RPBE": -1.16}, {"member": "W(110)", "note": "Its cell has 83 Å², with an electrode strained by up to 5%. It has doubts on a distorted electrode.", "r²SCAN+rVV10": -0.82, "PBEsol": -0.64, "LDA": -1.01}]}]}